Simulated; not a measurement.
{"formula": "Rb2PuF6", "space_group": "P-3m1", "property": "electric field gradients and quadrupole couplings", "method": {"name": "r²SCAN+U (U = 1 eV on Pu)", "program": "dft", "known_error": "In our tests on 74 crystals, none a known magnet or with a U, 83 quadrupole couplings lay typically 10% from the measured ones, but small ones can be far off, and in four salts with nearly degenerate d orbitals Fe's Mössbauer splittings were mostly 1.6 to 3 times too large."}, "notes": ["The gradients are for atoms at rest. Vzz is the tensor's principal value of largest size. A coupling is the size of eQVzz/h, for the isotope's tabulated quadrupole moment Q (Stone, IAEA, INDC(NDS)-0833, 2021).", "Spin–orbit coupling is left out, which can move the gradients at and beside Pu. In our tests it moved some heavy elements' by next to nothing, and Bi's in Bi₂Se₃ by over half.", "The remaining notes are on the crystal's structure and ground state.", "With spin–orbit coupling a gap in r²SCAN+U is usually too narrow, so it needn't be nearer the real one than the gap without.", "r²SCAN+U can choose the wrong magnetic order, or give one to a crystal that really has none."], "caution": "Some of these results are doubtful; see the notes after them.", "structure": {"cell": {"a": 6.395, "c": 4.672}, "sites": [["Rb", "2d", "1/3", "2/3", 0.2923], ["Pu", "1a", 0, 0, 0], ["F", "6i", 0.1668, 0.8332, 0.7611]], "relaxed_in": "r²SCAN+U (U = 1 eV on Pu)", "starting_structure": "a calculated one from the Open Quantum Materials Database"}, "values": {"sites": {"Rb": {"Vzz_1e21_V_per_m2": -3.68, "asymmetry": 0.04, "Vzz_axis": "at 38° to its shortest bond (to F)", "isotope": "87Rb", "quadrupole_coupling_size_MHz": 11.9, "highest_NQR_line_MHz": 5.95}, "Pu": {"Vzz_1e21_V_per_m2": null}, "F": {"Vzz_1e21_V_per_m2": 3.6, "asymmetry": 0.18}}}, "ground_state": {"method": "r²SCAN+U", "program": "dft", "energy_above_hull_meV_per_atom": 54, "magnetic_order": "ferromagnetic", "kind_of_order_is_decided_in_this_method": false}, "notes_on_the_results": {"notes": ["In 10²¹ V/m², Vzz comes out as −49.8 (asymmetry 0.94) at Pu. That isn't given as a value, since the f shell may be partly filled, and this calculation can't be relied on for which of its orbitals are filled.", "The gradients are those of the magnetic state, whose order, uneven filling of the orbitals or slight distortion can give a site a gradient or an asymmetry that the structure's symmetry forbids. Where it makes a site's atoms differ, the largest is given. Vzz runs from +3.06 to +3.60 at F. An NQR line leaves out the hyperfine field of that order, which would split it.", "Where the asymmetry is near 1, Vzz's sign and axis say little.", "The remaining notes are on the crystal's structure and ground state.", "The crystal lies 54 meV per atom above another structure of this formula, one built by analogy with a form of Rb₂ThF₆, in space group P-62m.", "The ground state's moments on plutonium are the spins alone, without the orbital moments that spin–orbit coupling brings. The real moments on plutonium, and their order, may be quite different, or they may vanish.", "The magnetic order is undecided, since the lowest states are too close to rank with confidence.", "An order of the f orbitals strains the crystal by up to 0.9% and shifts atoms by up to 0.06 Å, which is averaged out in the structure that is given.", "The electrons with a U may settle in several states, and this is the lowest that a search found in this cell."]}, "run_times": {"this_property": ["r²SCAN+U single point with electric field gradients (9 atoms, 256 k-points, spin-polarised): 26 s on 16 vCPUs (Intel Xeon)."]}}